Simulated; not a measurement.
{"formula": "Cs2Co2PtSe4", "space_group": "Fmmm", "property": "band gap", "method": {"name": "HSE06, without phonons or spin–orbit coupling, but for the values that name the coupling", "program": "dft", "known_error": "In our tests on 44 magnetic insulators of 3d metals, HSE06 missed the measured gap, mostly an edge of absorption, by 0.7 eV on average, and was usually too wide."}, "notes": ["HSE06's band edges were sought on its k-mesh, at points where the ground state's bands lie at or near their edges, and where its own levels pointed to a narrower gap. So a place that symmetry doesn't fix is usually taken from those bands, and is only rough.", "HSE06 can open a false gap in a magnetic chalcogenide, pnictide or intermetallic compound of V, Cr, Fe, Co or Ni that is really a metal, or make a real gap far too wide: in one of our tests three times the measured one.", "That is with the moments along c, and is only an estimate, since a magnet's band edges may be other states in the two methods.", "Coordinates of k are in the reciprocal axes of the conventional cell.", "The remaining notes are on the crystal's structure and ground state.", "r²SCAN's large moments can open a gap in a chalcogenide or pnictide of Fe, Co or Ni that is really a metal, as FeSe is, though a real gap may also be over twice as wide.", "r²SCAN+rVV10 can choose the wrong magnetic order, or give one to a crystal that really has none."], "values": {"band_gap_eV": 1.8, "gap_type": "indirect", "valence_top_at": "near k = (0.2, 1, 0.33)", "conduction_bottom_at": "near k = (0.4, 0.42, 1)", "least_direct_gap_eV": 1.95, "least_direct_gap_at": "near k = (0.4, 0.42, 1)", "band_gap_with_spin_orbit_eV": 1.79}, "structure": {"cell": {"a": 6.207, "b": 10.809, "c": 14.385}, "sites": [["Cs", "8i", 0, 0, 0.3403], ["Co", "8e", 0.25, 0.25, 0], ["Pt", "4a", 0, 0, 0], ["Se", "16m", 0, 0.1745, 0.1105]], "relaxed_in": "r²SCAN+rVV10", "starting_structure": "a calculated one, made by putting other elements into a structure from the Materials Project or the Crystallography Open Database and relaxing it with the learned potential PET-OMat"}, "ground_state": {"method": "r²SCAN+rVV10", "program": "dft", "energy_above_hull_meV_per_atom": 58, "band_gap_eV": 0.7, "band_gap_with_spin_orbit_eV": 0.68, "magnetic_order": "antiferromagnetic"}, "notes_on_the_results": {"notes": ["The gap with spin–orbit coupling is HSE06's, less the 0.01 eV that the coupling takes from the gap in r²SCAN+rVV10 on this structure."]}, "run_times": {"this_property": ["HSE06 single point with band energies (9 atoms, 45 k-points, bands at 8 k-points, spin-polarised): 93 s on 16 vCPUs (Intel Xeon)."]}}